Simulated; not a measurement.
{"formula": "LaTa7O19", "space_group": "P-6c2", "property": "surface energy and band edges", "of": {"face": "(0 0 0 1)", "termination": "half a plane of O, with O at 1.64 Å beneath it as cut"}, "method": {"name": "r²SCAN on a slab, with HSE06 for the band edges that are marked so", "program": "dft", "known_error": "In our tests on ten faces, ionisation energies were on average 0.4 eV off in HSE06 and 0.8 in r²SCAN, and up to 1.1 and 1.7 too low (MgO), and seven faces' affinities 0.3 and 0.4 eV off on average, and up to 0.9 and 1.2; the surface energy is untested."}, "notes": ["The band edges are the crystal's own, and leave out the face's states in the gap.", "The cut leaves half of one plane on each side, and a face that ends in a whole plane can have very different values.", "The cut breaks 8.9 Ta–O (1.91 Å) bonds per nm², for the two new faces together.", "The slab is bare and stoichiometric. A learned potential (PET-OMat) chose its cut and starting positions, from which r²SCAN relaxed it, with its middle held. A reconstruction may have been missed.", "The remaining notes are on the crystal's structure and ground state.", "In a wide-gap oxide of Ti, V, Nb, Ta, Mo or W, the gap in r²SCAN is typically 0 to 15% below the measured edge of absorption, by our tests.", "With spin–orbit coupling a gap in r²SCAN is usually too narrow, so it needn't be nearer the real one than the gap without."], "caution": "The crystal's structure or ground state is in some doubt; see the notes after the results.", "values": {"surface_energy_J_per_m2": 1.72, "ionisation_energy_eV": 9.3, "electron_affinity_eV": 5.61, "ionisation_energy_hse06_eV": 10.11, "electron_affinity_hse06_eV": 5.39, "gap_at_face_eV": 2.93, "filled_surface_states_above_valence_top_eV": 0.76, "tensile_surface_stress_averaged_over_directions_N_per_m": 2.1, "outer_atoms_move_out_from_slab_middle_A": {"O": {"least": -0.03, "greatest": 0.14}}}, "structure": {"cell": {"a": 6.243, "c": 20.029}, "sites": [["La", "2a", 0, 0, 0], ["Ta", "2c", "1/3", "2/3", 0], ["Ta", "12l", 0.0265, 0.3351, 0.1563], ["O", "4g", 0, 0, 0.1327], ["O", "4h", "1/3", "2/3", 0.1681], ["O", "6k", 0.0425, 0.2905, 0.25], ["O", "12l", 0.0977, 0.3888, 0.0575], ["O", "12l", 0.4206, 0.0877, 0.6538]], "relaxed_in": "r²SCAN", "starting_structure": "a calculated one from the Materials Project", "slab": {"atoms": 216, "thickness_A": 40.1, "surface_cell": {"a": 6.24, "b": 10.81, "gamma": 90.0}}}, "ground_state": {"method": "r²SCAN", "program": "dft", "energy_above_hull_meV_per_atom": 0, "magnetic_order": "none"}, "notes_on_the_results": {"notes": ["The values leave out spin–orbit coupling, which takes the crystal's gap from 3.68 to 3.57 eV, and can move both band edges.", "The remaining notes are on the crystal's structure and ground state.", "The ground state's band edges weren't searched for again with spin–orbit coupling, so its gap with that may be too wide."]}, "run_times": {"this_property": ["The learned potential PET-OMat, first guess at the structure, which DFT may not use (54 atoms): 13 s on 4 vCPUs (AMD EPYC).", "The learned potential PET-OMat, screening and relaxations of candidate slabs, 10 runs: from 9 s (at most 128 atoms) to 6.4 min (at most 200 atoms, 1 face) on 16 vCPUs, summing to 38 min.", "r²SCAN single point, 16 runs: from 32 s (108 atoms, 4 k-points, cell with vacuum) to 11 min (162 atoms, 27 k-points, cell with vacuum) on 16 vCPUs (AMD EPYC), summing to 70 min.", "r²SCAN single point, 5 runs (54 atoms): from 68 s (20 k-points) to 84 s (28 k-points) on 4 vCPUs (AMD EPYC), summing to 6.3 min.", "r²SCAN single point, 3 runs (270 atoms, cell with vacuum): from 11 min (18 k-points) to 35 min (27 k-points) on 32 vCPUs, summing to 58 min.", "r²SCAN relaxation in a fixed cell, 2 runs (6 k-points, cell with vacuum): 88 s (108 atoms, 8 steps) and 7.1 min (216 atoms, 9 steps) on 16 vCPUs (AMD EPYC).", "r²SCAN single point with band energies (216 atoms, 8 k-points, bands at 17 k-points, cell with vacuum): 9.5 min on 16 vCPUs (AMD EPYC).", "r²SCAN single point with band energies, 2 runs (54 atoms, bands at 1 k-point): 26 s (9 k-points) and 28 s (16 k-points) on 4 vCPUs (AMD EPYC).", "HSE06 single point with band energies (54 atoms, 9 k-points, bands at 1 k-point): 59 s on 16 vCPUs (AMD EPYC).", "HSE06 single point (108 atoms, 4 k-points, cell with vacuum): 42 min on 32 vCPUs (AMD EPYC).", "Together these used 88 vCPU-hours.", "These runs were for 6 cuts of its faces together."]}}